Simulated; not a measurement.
{"formula": "Pr2Zr2O7", "space_group": "Fd-3m", "property": "electric field gradients and quadrupole couplings", "method": {"name": "r²SCAN", "program": "our DFT code", "known_error": "In our tests on 74 crystals, 83 quadrupole couplings of various elements lay typically 10% from the measured ones, and within 25% four times in five, though small ones can be far off."}, "notes": ["The gradients are for atoms at rest. Vzz is the tensor's principal value of largest size. A coupling is the size of eQVzz/h, for the isotope's tabulated quadrupole moment Q (Stone, IAEA, INDC(NDS)-0833, 2021). A site's number counts its element's sites in the structure's order.", "Any hyperfine field from the 4f moments of Pr is left out.", "The remaining notes are on the crystal's structure and ground state.", "Pr is calculated as trivalent, with its 4f electrons held in the core, so their moment and levels are left out. Its PAW file is pslibrary's, regenerated with an added f projector that was set by agreement with VASP.", "Pr's filled 4f level can really lie above the anions' bands, and narrow the gap greatly.", "The gap in r²SCAN is usually too narrow, unless a real 4f level lies inside it."], "caution": "Some of these results are doubtful; see the notes after them.", "structure": {"origin_choice": 2, "cell": {"a": 10.764}, "sites": [["Pr", "16c", 0, 0, 0], ["Zr", "16d", 0.5, 0.5, 0.5], ["O", "8a", 0.125, 0.125, 0.125], ["O", "48f", 0.4171, 0.125, 0.125]], "relaxed_in": "r²SCAN", "starting_structure": "a calculated one from the Materials Project"}, "values": {"sites": {"Pr": {"Vzz_1e21_V_per_m2": null}, "Zr": {"Vzz_1e21_V_per_m2": 12.3, "asymmetry": 0.0, "isotope": "91Zr", "quadrupole_coupling_size_MHz": 52.5, "highest_NQR_line_MHz": 15.7}, "O1": {"Vzz_1e21_V_per_m2": 0.0}, "O2": {"Vzz_1e21_V_per_m2": 2.11, "asymmetry": 0.97, "isotope": "17O", "quadrupole_coupling_size_MHz": 1.31, "highest_NQR_line_MHz": 0.348}}}, "ground_state": {"method": "r²SCAN", "program": "our DFT code", "energy_above_hull_meV_per_atom": 0, "magnetic_order_without_4f_moments": "none"}, "notes_on_the_results": {"notes": ["In 10²¹ V/m², Vzz comes out as −19.2 (asymmetry 0.00) at Pr. That isn't given as a value, since the 4f electrons are frozen as a round shell, which leaves out their own gradient.", "By Löwdin's projections, O2's p orbital along the axis of Vzz holds 1.66 electrons, and the two across it 1.68 each on average. These counts move charge from anions to cations, so they compare only between sites with like neighbours, and to about 0.03 electron. In our tests an imbalance of under 0.2 electron followed the gradient poorly.", "Where the asymmetry is near 1, Vzz's sign and axis say little."]}, "run_times": {"this_property": ["Our DFT code, r²SCAN single point with electric field gradients (22 atoms, 5×5×5 k-mesh): 8 s on 4 vCPUs (AMD EPYC).", "Our DFT code, r²SCAN single point (22 atoms, 5×5×5 k-mesh): 13 s on 4 vCPUs (AMD EPYC).", "Together these used 84 vCPU-seconds."]}}